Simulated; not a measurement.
{"formula": "V3S", "space_group": "I-42m", "property": "electric field gradients and quadrupole couplings", "method": {"name": "r²SCAN", "program": "dft", "known_error": "In our tests on 74 crystals, 83 quadrupole couplings of various elements lay typically 10% from the measured ones, and within 25% four times in five, though small ones can be far off."}, "notes": ["The gradients are for atoms at rest. Vzz is the tensor's principal value of largest size. A coupling is the size of eQVzz/h, for the isotope's tabulated quadrupole moment Q (Stone, IAEA, INDC(NDS)-0833, 2021). A site's number counts its element's sites in the structure's order.", "The remaining notes are on the crystal's structure and ground state.", "A real form can lie above another if it is made at high pressure or temperature. DFT can also misrank two forms, as r²SCAN puts rutile above anatase, and hcp Co above bcc."], "caution": "Some of these results are doubtful; see the notes after them.", "structure": {"cell": {"a": 9.399, "c": 4.523}, "sites": [["V", "8f", 0.3578, 0, 0], ["V", "8i", 0.0914, 0.0914, 0.2382], ["V", "8i", 0.2002, 0.2002, 0.7402], ["S", "8g", 0.2882, 0, 0.5]], "relaxed_in": "r²SCAN", "starting_structure": "a measured one from the Crystallography Open Database"}, "values": {"sites": {"V1": {"Vzz_1e21_V_per_m2": -3.79, "asymmetry": 0.65, "Vzz_axis": "at right angles to c", "isotope": "51V", "quadrupole_coupling_size_MHz": 4.76, "highest_NQR_line_MHz": 0.975}, "V2": {"Vzz_1e21_V_per_m2": 2.67, "asymmetry": 0.39, "Vzz_axis": "at right angles to c", "isotope": "51V", "quadrupole_coupling_size_MHz": 3.35, "highest_NQR_line_MHz": 0.707}, "V3": {"Vzz_1e21_V_per_m2": -4.67, "asymmetry": 0.0, "Vzz_axis": "at 67° to its shortest bond (to S)", "isotope": "51V", "quadrupole_coupling_size_MHz": 5.88, "highest_NQR_line_MHz": 1.26}, "S": {"Vzz_1e21_V_per_m2": 1.54, "asymmetry": 0.46, "isotope": "33S", "quadrupole_coupling_size_MHz": 2.59, "highest_NQR_line_MHz": 1.34}}}, "ground_state": {"method": "r²SCAN", "program": "dft", "energy_above_hull_meV_per_atom": 43, "magnetic_order": "none"}, "notes_on_the_results": {"notes": ["By Löwdin's projections, V1's d orbitals hold 4.21 electrons, and dxy + dx²−y² − (dxz + dyz)/2 − dz² is −0.11, with z along the axis of Vzz; V2's d orbitals hold 4.05 electrons, and dxy + dx²−y² − (dxz + dyz)/2 − dz² is +0.11, with z along the axis of Vzz; V3's d orbitals hold 4.09 electrons, and dxy + dx²−y² − (dxz + dyz)/2 − dz² is −0.13, with z along the axis of Vzz. These counts move charge from anions to cations, so they compare only between sites with like neighbours, and to about 0.03 electron. A positive imbalance makes Vzz more positive, but uneven p orbitals, which aren't counted, often outweigh it.", "At S, a coarser mesh of k-points may change the gradient by up to a quarter, or by 0.04 × 10²¹ V/m² where it is small.", "The remaining notes are on the crystal's structure and ground state.", "Another structure of this formula, one from the Materials Project in space group P4_2/nbc, lies 12 meV per atom below the crystal."]}, "run_times": {"this_property": ["r²SCAN single point with electric field gradients, 2 runs (16 atoms): 10 s (648 k-points) and 13 s (1,029 k-points) on 16 vCPUs (AMD EPYC).", "r²SCAN single point (16 atoms, 648 k-points): 17 s on 16 vCPUs (AMD EPYC).", "Together these used 11 vCPU-minutes."]}}